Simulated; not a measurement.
{"formula": "CuGa2AsSe2", "space_group": "I-4m2", "property": "Seebeck coefficient against doping and temperature", "of": {"carriers": "holes"}, "method": {"name": "Boltzmann equation at a constant relaxation time, on r²SCAN's bands with spin–orbit coupling", "program": "The DFT code and BoltzTraP2 26.3.1", "known_error": "In our tests on 18 doped crystals with gaps under 1 eV in r²SCAN, it missed 76 measured coefficients by 24 μV/K in the median, and nine in ten by under 100. Our checks add no k-points between the lines that a note describes, so a value can occasionally be off by several times what they show, above all where many bands cross near an edge, as in a supercell."}, "notes": ["The undoped values hang on the gap, and the coefficient above all on the assumption that electrons and holes have the same relaxation time. At 300 K they hold only for a perfect crystal, since a real one's defects can outnumber so few carriers.", "Each mass is that of one parabolic band with as many holes and the same conductivity or Seebeck coefficient. Those are of the holes alone, and count the undoped crystal's own among them.", "The values without an axis are for grains of all orientations side by side.", "While one sign of carrier conducts, the coefficient depends on how the relaxation time changes with energy, and not on its length. The second set of values has scattering in proportion to the density of states, which in doped crystals missed measurements by more, nearly always falling short, and sometimes had the wrong sign.", "Doping only moves the Fermi level in the static crystal's bands, which is crude at 10²¹ per cm³. Phonon drag and polarons are left out, and whether the crystal can be so doped or so heated isn't calculated.", "The remaining notes are on the crystal's structure and ground state.", "r²SCAN puts Cu's and Ag's filled d levels too high, so such a compound's gap is typically 0.6 to 1.1 eV too narrow, and can close."], "caution": "Some of these results are doubtful; see the notes after them.", "structure": {"cell": {"a": 3.963, "c": 16.921}, "sites": [["Cu", "2a", 0, 0, 0], ["Ga", "4e", 0, 0, 0.3337], ["As", "2c", 0, 0.5, 0.25], ["Se", "4f", 0, 0.5, 0.5803]], "relaxed_in": "r²SCAN", "starting_structure": "a calculated one, made by putting other elements into a structure from the Materials Project or the Crystallography Open Database and relaxing it with the learned potential PET-OMat"}, "values": {"net_doping_per_cm3": [1e+18, 1e+19, 1e+20, 1e+21], "seebeck_coefficient_microvolt_per_K": {"300 K": [405, 311, 152, 59], "600 K": [-81, 260, 250, 112], "900 K": [-82, 15, 286, 152]}, "seebeck_coefficient_with_scattering_by_density_of_states_microvolt_per_K": {"300 K": [-298, 114, 73, 7], "600 K": [-128, -208, -13, 32], "900 K": [-80, -108, -177, 29]}, "seebeck_coefficient_by_axis_microvolt_per_K": {"a": {"300 K": [404, 308, 150, 63], "600 K": [-75, 267, 252, 120], "900 K": [-75, 28, 294, 161]}, "c": {"300 K": [407, 319, 155, 48], "600 K": [-98, 243, 244, 85], "900 K": [-101, -20, 260, 119]}}, "conductivity_over_relaxation_time_1e18_per_ohm_m_s": {"300 K": [0.049, 0.43, 4.0, 31], "600 K": [0.49, 0.5, 3.6, 29], "900 K": [1.6, 1.3, 3.2, 26]}, "conductivity_over_relaxation_time_by_axis_1e18_per_ohm_m_s": {"a": {"300 K": [0.056, 0.49, 4.5, 35], "600 K": [0.53, 0.55, 4.0, 33], "900 K": [1.7, 1.4, 3.7, 30]}, "c": {"300 K": [0.036, 0.32, 3.1, 25], "600 K": [0.41, 0.39, 2.7, 21], "900 K": [1.3, 1.1, 2.3, 17]}}, "undoped_seebeck_coefficient_microvolt_per_K": {"300 K": -220, "600 K": -114, "900 K": -90}, "undoped_seebeck_coefficient_with_scattering_by_density_of_states_microvolt_per_K": {"300 K": -234, "600 K": -111, "900 K": -76}, "undoped_seebeck_coefficient_by_axis_microvolt_per_K": {"a": {"300 K": -216, "600 K": -109, "900 K": -83}, "c": {"300 K": -232, "600 K": -126, "900 K": -107}}, "undoped_conductivity_over_relaxation_time_1e18_per_ohm_m_s": {"300 K": 0.049, "600 K": 0.57, "900 K": 1.6}, "undoped_conductivity_over_relaxation_time_by_axis_1e18_per_ohm_m_s": {"a": {"300 K": 0.054, "600 K": 0.61, "900 K": 1.7}, "c": {"300 K": 0.039, "600 K": 0.48, "900 K": 1.4}}, "undoped_carriers_of_each_sign_per_cm3": {"300 K": 9.5e+16, "600 K": 1.7e+18, "900 K": 6.7e+18}, "fermi_level_below_the_valence_band_top_eV": {"300 K": [-0.07, 0.0, 0.08, 0.24], "600 K": [-0.18, -0.1, 0.03, 0.22], "900 K": [-0.25, -0.2, -0.04, 0.18]}, "conductivity_mass_in_electron_masses": {"300 K": [0.64, 0.66, 0.7, 0.9], "600 K": [0.76, 0.76, 0.79, 0.98], "900 K": [0.9, 0.9, 0.92, 1.1]}, "seebeck_mass_in_electron_masses": {"300 K": [1.1, 1.1, 1.3, 2.0], "600 K": [1.5, 1.5, 1.6, 2.1], "900 K": [1.8, 1.8, 1.8, 2.1]}, "highest_power_factor_over_relaxation_time_1e10_W_per_m_K2_s": {"300 K": 11, "600 K": 36, "900 K": 60}, "doping_at_that_power_factor_per_cm3": {"300 K": 6e+20, "600 K": 9e+20, "900 K": 1e+21}, "seebeck_coefficient_at_that_power_factor_microvolt_per_K": {"300 K": 72, "600 K": 115, "900 K": 152}, "with_a_coefficient_of_at_least_100_microvolt_per_K": {"highest_power_factor_over_relaxation_time_1e10_W_per_m_K2_s": {"300 K": 11}, "doping_at_that_power_factor_per_cm3": {"300 K": 3e+20}, "seebeck_coefficient_at_that_power_factor_microvolt_per_K": {"300 K": 100}}, "gap_of_these_bands_eV": 0.15}, "ground_state": {"method": "r²SCAN", "program": "dft", "energy_above_hull_meV_per_atom": 12, "magnetic_order": "none"}, "notes_on_the_results": {"notes": ["The undoped crystal's own electrons and holes change the coefficient by 10 μV/K or more up to 10¹⁸ per cm³ at 300 K, up to 10¹⁹ at 600 K and up to 10²⁰ at 900 K, and the second set's often at heavier doping and lower temperature too. Those values, of which some even have their sign reversed, hang on the gap, and on giving electrons and holes the same relaxation time. r²SCAN usually makes a gap too narrow. HSE06 gives these bands a gap of 0.82 eV.", "The bands have a gap of 0.15 eV, against a gap of 0.19 eV without spin–orbit coupling.", "Within 0.3 eV of their top, the valence bands have maxima at Γ (one valley), at Γ (one valley, 0.05 eV lower) and at Γ (one valley, 0.26 eV lower).", "The sums count the calculated bands' states within 1.2 eV of the band edges, with BoltzTraP2's limit on the Fermi function's argument (fd._FD_XMAX) set to 60. For the second set, our script finds the mean squared velocity at each energy in bins of 0.005 meV, on up to eight randomly shifted k-meshes.", "BoltzTraP2 interpolated the bands from 499 k-points that symmetry leaves distinct, and misses further points near the edges by about 1 meV. The crystal's lattice planes lie up to 8.5 Å apart, so each k-point near a band edge was put on a line of 16 across the zone, at right angles to those planes. As a check, the sums were repeated with lines of half as many, and with a Fourier series that is smoother from one line to the next, and on a coarser mesh of the interpolated bands, each time with other random shifts. That changes the given tables of Seebeck coefficients and conductivities by 4% or less, with a coefficient's size taken as at least 86 μV/K and at most 500.", "The highest power factor is sought among the dopings of 10¹⁷ to 10²¹ per cm³ that give the coefficient the carriers' own sign, and leave the Fermi level within 0.5 eV of the gap. At 900 K it is still rising at one of those limits. At 300 K its coefficient is under 100 μV/K in size, so the carriers' own conduction of heat would leave a poor thermoelectric."]}, "run_times": {"this_property": ["r²SCAN+SOC single point with band energies, 3 runs (6 atoms, 128 k-points): from 11 s (bands at 55 k-points) to 18 s (bands at 100 k-points) on 16 vCPUs (AMD EPYC), summing to 44 s.", "r²SCAN+SOC single point with band energies, 3 runs (6 atoms, 128 k-points): from 26 s (bands at 15 k-points) to 3.6 min (bands at 157 k-points) on 4 vCPUs, summing to 6.7 min.", "BoltzTraP2, band interpolation and Boltzmann transport, 4 runs (6 atoms, 8 bands): from 24 s to 72 s (both of those: 499 irreducible k-points) on 4 vCPUs (Intel Xeon), summing to 2.9 min.", "BoltzTraP2, band interpolation and search for valleys (6 atoms, 8 bands, 190 irreducible k-points): 9 s on 4 vCPUs (AMD EPYC).", "Together these used 51 vCPU-minutes."]}}